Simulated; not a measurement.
{"formula": "Fe6Ga2B", "space_group": "P-62m", "property": "surface energy and work function", "of": {"face": "(1 1 -2 0)", "terminations": ["2 Fe, with Ga2B at 0.77 Å beneath it as cut", "Fe, with 2 Fe at 0.38 Å beneath it as cut"]}, "method": {"name": "r²SCAN on a slab", "program": "dft", "known_error": "In our r²SCAN tests on four faces of Fe and Ni, work functions were 0.25 to 1.0 eV too low, and Fe's mean surface energy matched measurement; other magnets' are untested."}, "notes": ["The slab was started in the crystal's magnetic order, and no other was tried at the face.", "The surface stress is rough: in our test on one face of a metal, it went from 0.8 to 1.9 N/m with the mesh and the thickness.", "The moments are sizes, for each element's outermost atoms, however deep those lie. Each is within a sphere whose radius is about 0.4 of its atom's shortest bond, so a change in that bond at the face changes the value by that alone.", "The cut breaks 30.8 Fe–Fe (2.51 to 2.96 Å), 24.7 Fe–Ga (2.50 to 2.53 Å) and 3.1 Fe–B (2.32 Å) bonds per nm², for the two new faces together.", "The slab's two sides differ, so its energy and stress are their means, and any pair of numbers is in the order of the terminations.", "The slab is bare and stoichiometric. A learned potential (PET-OMat) chose its cut and starting positions, from which r²SCAN relaxed it, with its middle held. A reconstruction may have been missed, and no other thickness was tried.", "The remaining notes are on the crystal's structure and ground state.", "r²SCAN puts the magnetic metals Cr, Fe and Co too low in energy beside many of their compounds, so one that has been made can seem unstable, most of all where that element is among its competing phases.", "r²SCAN can give a metal moments that are too large, or that the real one lacks, and can choose the wrong order."], "structure": {"cell": {"a": 6.432, "c": 2.912}, "sites": [["Fe", "3f", 0.2397, 0, 0], ["Fe", "3g", 0.6399, 0, 0.5], ["Ga", "2c", "1/3", "2/3", 0], ["B", "1b", 0, 0, 0.5]], "relaxed_in": "r²SCAN", "starting_structure": "a calculated one from the Alexandria database", "slab": {"atoms": 36, "thickness_A": 12.9, "surface_cell": {"a": 2.91, "b": 11.14, "gamma": 90.0}}}, "values": {"mean_surface_energy_J_per_m2": 1.98, "work_function_eV": [4.06, 4.5], "mean_tensile_surface_stress_averaged_over_directions_N_per_m": 0.6, "outer_atoms_move_out_from_slab_middle_A": [{"Fe": -0.08}, {"Fe": 0.0}], "moment_within_spheres_of_topmost_atoms_μB": [{"Fe": 2.66}, {"Fe": 2.75}], "their_moment_within_spheres_in_the_crystal_μB": [{"Fe": 2.49}, {"Fe": 2.49}]}, "ground_state": {"method": "r²SCAN", "program": "dft", "energy_above_hull_meV_per_atom": 21, "magnetic_order": "ferromagnetic"}, "notes_on_the_results": {"notes": ["Another cut of this face gives 2.04 J/m², as the mean of its two sides."]}, "run_times": {"this_property": ["The learned potential PET-OMat, first guess at the structure, which DFT may not use (9 atoms): 8 s on 4 vCPUs (Intel Xeon).", "The learned potential PET-OMat, screening and relaxations of candidate slabs, 3 runs (at most 96 atoms): from 40 s (1 face) to 3.9 min (10 faces) on 16 vCPUs (AMD EPYC), summing to 6.2 min.", "r²SCAN relaxation in a fixed cell (18 atoms, 78 k-points, spin-polarised, cell with vacuum, 5 steps): 57 s on 16 vCPUs (AMD EPYC).", "r²SCAN relaxation in a fixed cell (36 atoms, 52 k-points, spin-polarised, cell with vacuum, 6 steps): 8 s on one H100 GPU.", "r²SCAN single point, 3 runs (spin-polarised): from 2.6 min (9 atoms, 1,995 k-points) to 5.8 min (18 atoms, 171 k-points, cell with vacuum) on 4 vCPUs, summing to 11 min.", "r²SCAN single point (36 atoms, 95 k-points, spin-polarised, cell with vacuum): 2.4 min on 16 vCPUs (Intel Xeon).", "r²SCAN relaxation in a fixed cell, 2 runs (36 atoms, spin-polarised, cell with vacuum, 5 steps): 79 s (36 k-points) and 85 s (52 k-points) on 16 vCPUs.", "r²SCAN single point, 3 runs (spin-polarised): from 15 s (9 atoms, 1,863 k-points) to 2.1 min (36 atoms, 81 k-points, cell with vacuum) on 16 vCPUs, summing to 3.7 min.", "Together these used 5.0 vCPU-hours and 8 s of an H100.", "These runs were for 4 cuts of its faces together."]}}